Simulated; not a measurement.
{"formula": "YbSi2", "space_group": "I4_1/amd", "property": "optical response and colour of a metal", "method": {"name": "r²SCAN", "program": "dft", "known_error": "In our tests on 21 metals, its reflectance near 633 nm missed the measured one by 4 percentage points in the median, but by 19 to 28 in copper, TiN and AuAl₂, and in an earlier test by 38 in VN."}, "notes": ["The spectrum is that of independent particles, without local fields or spin–orbit coupling. The free electrons' damping isn't calculated, but taken as 0.1 eV. The transitions between bands are smeared by 0.1 eV, and their lifetimes, which would smooth peaks and dips, are left out.", "A reflectance is a flat surface's at normal incidence, and the colour is that of its mirror reflection in daylight. They and ε are means over polarisations. The film is free-standing and has that mean ε, and the sunlight is AM1.5G. The sphere is far smaller than the wavelength, and a value for a range is a mean over photon energy. The dip is the lowest clear local minimum from 390 to 750 nm, and its place is only rough.", "Correlation, which makes the electrons of a narrow f band heavier, is left out, so the real plasma energies are probably lower. r²SCAN misplaces the f levels of Yb, so the transitions from or to them are unreliable.", "The lowest plasmon is taken as the first energy at which ε₁ rises through zero with an ε₂ under 2, or under 5 if that zero is sharp. The strongest peak of energy loss can lie far higher. Over 8 eV ε₁ often grazes zero, so the plasmon can be many eV wide, and another zero could have counted. Its energy hasn't been tested against measurement.", "The remaining notes are on the crystal's structure and ground state.", "r²SCAN binds trivalent Yb too weakly, by about 0.6 eV for each Yb atom beyond its usual error, and divalent YbCl₂ by 0.4, in our tests against measurement. It also puts Yb's filled 4f levels too high, which narrows the gap of a compound of divalent Yb or closes it."], "caution": "The crystal's structure or ground state is in some doubt; see the notes after the results.", "structure": {"origin_choice": 2, "cell": {"a": 4.086, "c": 13.513}, "sites": [["Yb", "4a", 0, 0.75, 0.125], ["Si", "8e", 0, 0.25, 0.2909]], "relaxed_in": "r²SCAN", "starting_structure": "a calculated one from the Materials Project"}, "values": {"unscreened_plasma_energy_of_free_electrons_eV": 3.23, "least_unscreened_plasma_energy_over_polarisations_eV": 3.08, "polarisation_of_plasmon_and_onset": "none, as they are those of the mean ε", "lowest_plasmon_eV": 15.88, "interband_onset_eV": null, "reflectance_percent": {"450 nm": 47, "550 nm": 58, "633 nm": 60, "650 nm": 61}, "permittivity_at_633_nm": {"ε1": -4.8, "ε2": 21}, "dip_in_reflectance": {"wavelength_nm": 390, "reflectance_percent": 42}, "interband_ε2": {"0.5 eV": 67, "0.75 eV": 50, "1 eV": 44, "1.25 eV": 33, "1.5 eV": 30, "2 eV": 20, "3 eV": 11, "5 eV": 9.2}, "plasmonic_quality_−ε1/ε2_at_633_nm": 0.23, "colour_CIELAB": {"L*": 80, "a*": -1, "b*": 10, "C*": 10}, "sunlight_absorbed_by_an_opaque_piece_percent": 41, "daylight_through_a_10_nm_film_percent": 25, "width_of_hyperbolic_range_eV": 0.0, "absorption_of_a_small_sphere_in_water_um2_per_um3": {"400 to 700 nm": 18, "700 to 1350 nm": 4.4}, "mean_interband_ε2_from_800_to_2500_nm": 43}, "ground_state": {"method": "r²SCAN", "program": "dft", "energy_above_hull_meV_per_atom": 0, "magnetic_order": "none"}, "notes_on_the_results": {"notes": ["The free electrons' plasma energy is 3.23 eV (3.3 across c and 3.1 along c). The mean ε₁ first rises through zero at 0.85 eV, but with an ε₂ of 48 that is too damped to count as a plasmon. The lowest zero that is sharp, or has little loss, is the plasmon at 15.88 eV.", "Up to 8 eV, the mean ε₂ of the transitions between bands has a local peak of 14 at 4.4 eV. It is already over 1 at 0.3 eV, the lowest energy that is looked at, so no onset is given. A clear window, in which it stays under 1 just above the plasmon, is looked for only where the plasmon lies under 5 eV.", "At 633 nm, by axis, ε is −7.4 + 20i across c and 0.35 + 24i along c. Depending on the polarisation, it reflects 62% across c and 56% along c, a contrast of 6 points.", "The absorption of a small sphere of it in water has no strong, clear peak between 0.5 and 5 eV, but rises to 56 μm² per μm³ by 5 eV. The sphere's plasmon needs ε₁ near −3.5 and a small ε₂.", "From 1.16 eV to 2.03 eV, ε₁ is negative for one polarisation and positive for another, and that is the widest of several such stretches. But to count as hyperbolic it has to be larger in size than ε₂ in both, and no such range is 0.05 eV wide. Within that stretch it comes nearest at 1.49 eV, where ε is −5.4 + 31i across c and 4.8 + 28i along c.", "The remaining notes are on the crystal's structure and ground state.", "Only estimates put some other structures of this formula higher, so one may still be lower. They rest partly on a stored DFT result in the DFT code's r²SCAN+rVV10, shifted by a fit to the scale of the DFT code's r²SCAN, and partly on structures that a learned potential relaxed, and DFT didn't.", "Spin–orbit coupling takes the ground state's density of states at the Fermi level from 0.38 to 0.48 per eV per atom."]}, "run_times": {"this_property": ["r²SCAN single point with independent-particle optics (6 atoms, 512 k-points, 78 bands, k·p interpolation between the k-points): 57 s on 4 vCPUs (AMD EPYC)."]}}